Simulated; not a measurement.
{"film": "TiSi2", "face": "C49-TiSi₂(021)", "precursor": "Ti(CH3)2Cp2", "co_reactants": ["SiH3Cl"], "abbreviations": {"CpH": "cyclopentadiene, C5H6", "Cp": "cyclopentadienyl, C5H5"}, "about": "A calculated cycle of thermal atomic layer deposition (ALD), in growth on one face of the film itself, so it says nothing of nucleation on another material. Its values are calculated, and use a measurement only where they say so. The precursor and the process may never have been tried, and volatility wasn't calculated. * marks an adsorbed species, (g) a gas and (s) a solid. Formulas show which atoms are joined, and no multiple bonds.", "caveat": "In rev-vdW-DF2's tests of this slab with Cl, CO and an adatom, a finer k-mesh than the energies' moved an energy of adsorption by up to 0.010 eV (0.7%), a wider cell (where the site was the same) by 0.01 eV (0.8%), and more held layers by 0.04 eV (3.3%), where the percentages are of those energies' mean size. By rev-vdW-DF2's static energies this ending would take up more Si even at the film's Si-poor limit, so a lone fragment here binds to a face that would probably be partly covered. The solid TiSi2 of a cycle's reactions is the usual form, against which this one's static energy is -0.015 eV an atom in rev-vdW-DF2. The film is taken to be this form of the crystal, though it may grow in another, or be amorphous.", "series": ["Thermal ALD on C49-TiSi₂(021) with SiH3Cl, in which the metal's precursor changes", "Thermal ALD on C49-TiSi₂(021) from Ti(CH3)2Cp2, in which the co-reactant changes", "Thermal ALD from Ti(CH3)2Cp2 and SiH3Cl, in which the film or its face changes"], "conditions": "Ti(CH3)2Cp2 at 10 Pa for 2 s, then SiH3Cl at 100 Pa for 10 s, each followed by 5 s in vacuum.", "method": {"slab": "The slab was cut from the crystal at rev-vdW-DF2's lattice (a = 3.537, b = 13.585, c = 3.572 Å), and is 8.6 Å thick, with its lowest 56% of atoms held and Si outermost. In rev-vdW-DF2 it had the lowest surface energy, by only 0.1%, of 34 endings of 9 low-index faces that aren't polar, each in its smallest cell, at chemical potentials midway between those of the film's equilibria with its two neighbouring solids.", "dft": "Plane-wave PAW DFT in our DFT code. Each adsorbed fragment and each step was calculated alone on a slab about 11 to 14 Å wide. Learned potentials proposed poses and paths, and rev-vdW-DF2 gave the structures and the adsorbates' harmonic vibrations. r²SCAN+rVV10, optB88-vdW and RPBE are single points on those. optB88-vdW is close kin to rev-vdW-DF2, so their agreement shows little. RPBE has no dispersion, and can leave a molecule unbound on those structures, which acts as a false barrier to its landing, so its kinetics means little for bulky precursors.", "network": "The steps were listed by rule: the loss of each ligand, the scissions of small fragments, chosen transfers of H and of ligands, and the ways to volatile products. A step outside that list may be faster. A metal complex or silane that any of our cycles doses is taken only in the pose in which it lands, even where a step makes it on the face. Some have a form that is lower by 0.2 to about 2 eV, so such a step can be far too slow. A larger ligand breaks down only by the one or two routes that a rough search with the learned potential PET-MAD found easiest, and takes H in one order. That choice matters: for one Ru precursor, adding other cycles' carbon fragments cut the growth 7 to 600 times, and the precursor's own deposition thousands of times.", "rates": "Harmonic transition-state theory, on the adsorbates' own modes less a saddle's lowest, with those under 50 cm⁻¹ raised to that, and ideal gases with their full entropy. There's no tunnelling, and equivalent paths count once. Diffusion and a molecule's landing in its adsorbed state are assumed to have no barrier. An atom joins or leaves a solid, with no barrier, as a bare adatom. On a flat face a lone one usually lies well above the solid, so the last ligand may leave more easily at a real step or island. A metal atom can also do so with one of the face's O, as at a kink, and in a further run with one halogen. Either can give etching, which may or may not be real. Where DFT's layers of a compound film's own elements, or of Al or Zn, gather into islands, atoms also pass straight between those and the solids, which can speed etching as well as growth, though a step's values are a lone adatom's. Other atoms first have to leave theirs.", "simulation": "Our own mean-field rate equations, with 15 sites a nm² and nothing fitted to measurements, ran from the clean face for up to 100 cycles. Residues can go on building up for thousands, so even a growth that isn't marked as still changing may later fall, or stop. By-products never return, one with a metal, Si or B but no C or H leaves no faster than its vapour pressure in that functional allows (where it isn't also a reactant, and the calculated solids and 100 Pa of O2 can make it up; RPBE's is often many powers of ten above the others', and can give false etching), and the face keeps its structure. In a cycle, residues stay on top and block the face, and a solid that their chemical potentials favour is only noted. The precursor was also run by itself, on the steps that all its cycles on this face share, and once more with its metal's carbides, nitrides, oxides and phosphides free to grow and one atomic layer of the film within reach. Any carbon of its own can also become graphite, with no barrier, in a third such run, and in no other. In those three its own O, and its N except on a nitride, are crowded as its other fragments are. No other solid has a surface of its own, so the model can miss the growth of an oxide that ends a real window. The cycles ended sooner only where they repeated exactly, or were very slow to integrate. Any others are marked as still changing if their deposit varied by over 5% plus 0.005 atoms a nm² in the last 30, unless they swing. A swing's mean can depend on the time steps. The metal and each calculated compound of the film's two elements can grow, with no barrier to nucleation or to mixing, though a bare metal atom reaches a compound only through its pure solid, and one atomic layer of the earlier film can react in each cycle, or in the whole of a reactant's run by itself. Many windows rest on that depth. Si or B that nothing takes up stays adsorbed, so its dose limits itself by assumption. Bare foreign adatoms that are under 1e-20 a site name no solid, unless the face also holds islands of them, or bare carbon chains.", "crowding": "A fragment's binding weakens as in DFT's layers of it, or of one with the same two or more atoms other than H, and steeply beyond the densest, which a small cell can make too sharp for a large ligand. Any other, and NH3, is raised by the layer's spreading pressure times its van der Waals footprint, and if it's volatile by at most its binding. Any attraction in DFT's layers is left out, unless single atoms gather into islands. A gas with a calculated vapour pressure counts as volatile above 1e-4 Pa, a sharp switch that can itself start or stop the growth. Only this cycle's own layers lend their curves, so another cycle on this face may crowd the same fragment differently. A molecule that may lie on top of the layer takes almost no room, so one that evaporates slowly can pile up past a layer. A metal complex's saddle is raised as its reactants are, and any other by the mean of its two sides. There are no hydrogen bonds between unlike species, so NH3 and H2O are hindered too much. In 5678 of our rev-vdW-DF2 calculations of a fragment or a saddle in a layer of another, made after this rule was chosen, the mean rise was 0.52 eV, and 0.80 eV by this rule, whose mean error was 0.50 eV (77% of the rises' mean size). 40% of those layers were of O, CO, Cl or F, and 75% on pure metals. A full layer can jam, since a step's products need their whole size in it, which can give a false lack of growth. Growth can be very sensitive to those sizes: making one residue 7% smaller cut one cycle's a hundredfold, and giving fragments that differ only in H their own sizes, in place of one, moved some onsets by over 200 K, in several functionals alike. The model also assumes that H crowds only H, that bare metal atoms crowd only each other, that a co-reactant's own O, N, halogen, Si, B, Al or Zn species crowd only each other (but for O beside a halide or oxide precursor), and that all the rest crowd each other. In DFT's layers those groups do crowd each other. The assumption stands in for a real layer's defects and for reactions on top of it, so the groups' amounts can add up to more than a real face holds. One further run has a single group. Where a layer was calculated in two cells, and its lone fragment binds more strongly in the wider one than in the narrower, that gain is left out, as is any smaller repulsion."}, "checks_against_measurements": ["This model missed our pass mark against published processes (70% of each outcome right, and temperatures within 50 K, better than guessing their median and 75% in order). So did an earlier version, whose cases guided its changes. It ran at its own doses, on flat faces, and is fitted to no case, but wasn't built blind to any. Growth counted, self-limited or not, at any temperature that the paper tried, unless one foreign solid stayed favoured. The figures are rev-vdW-DF2's. Its new cases are too few for a pass. Of 6 processes that grew the metal, it grew it in 3, but all of those are just old cases with one more dose. In 6 that grew an oxide or a nitride, it grew no metal, but nothing else either. For 7 precursors, its temperatures of decomposition were a mean 219 K from the published ones (42% of the absolute temperature; +162 K with its sign), or 120 K (23%; +40 K) if their carbon can become graphite, against 85 K for guessing their median. Many of the published ones are only upper bounds, and one is disputed. On the old cases, which are no test of the changes, it grew the metal in 19 of the 24 that did (RPBE in 4, and rev-vdW-DF2 in 2 if every adsorbate crowds every other), and wrongly in 3 of the 11 that didn't. It was off by 78 K (16%; +58 K) in 18 lowest reported temperatures of growth, against 47 K for guessing, and by 267 K (50%; +255 K) in 8 of decomposition, or 126 K (24%; +37 K) with graphite, against 86 K. Temperatures outside 50 to 650 °C count as those ends, and without graphite 9 of the 15 precursors didn't decompose below 650 °C. Most of the processes that grew the metal burn the ligands of Ru, Rh or Ir, and none confirms the model's growth from a chloride, or of a silicide or an aluminide.", "The model also missed our pass mark on published processes for Co, Cu, Ni, Pt, W and four nitrides, with no silicide or aluminide among them. They were listed beforehand, but the model was then changed after runs on closely related cycles, and a few weren't calculated. In rev-vdW-DF2 it grew the metal in 13 of 15 that did (7 if every adsorbate crowds every other, and 4 in RPBE), though two of those were only a Cu precursor's own decomposition. The count stayed at 13 until more of nitrogen's steps were added, which made it 14, but that came after these results had been seen, so the gain is no test. It grew the metal in just 2 of 12 more that had been set aside as poorer tests. It grew a conducting nitride in 2 of 10 that did, and only from 450 °C. Of 28 that gave an oxide, another nitride or nothing, it wrongly grew the conductor in 11 (4 with that crowding), and nothing in 14. With O₂ or O₃ as the only co-reactant, all 12 processes of Co, Cu, Ni and W really gave oxides, but it gave the metal in 7. It was off by a mean 122 K (23% of the absolute temperature; +89 K with its sign) in 11 lowest reported temperatures of growth, most of all on the nitrides, against 79 K for guessing their median. In 11 temperatures of decomposition, many only bounds and none on Cu or Ni, it was off by 264 K (51%; +264 K), or 135 K (26%; +84 K) with graphite, against 66 K. Those figures count as 650 °C the 2 that didn't grow below that, and the 7 that didn't decompose (1 with graphite).", "Against the tabulated enthalpies of 26 whole reactions of 12 precursors (halides, carbonyls and RuO₄), for each molecule of precursor, the mean absolute error was 1.57 eV (47% of the mean size) in rev-vdW-DF2, 1.59 (47%) in r²SCAN+rVV10, 1.94 (57%) in optB88-vdW and 1.76 (52%) in RPBE. Every one was too far uphill in every method, so the methods' spread doesn't show this error. VASP repeated three of them in all but RPBE, and was a further 0.05 to 0.36 eV uphill (2% to 13% of the error). In rev-vdW-DF2, 93 differences between them of over 0.3 eV (5.1 on average) were 15% off, and 95% had the right sign. So rev-vdW-DF2 missed our pass mark (0.5 eV and 15%). For 3 that burn two precursors' ligands, the mean absolute error was 5.53 eV (8.9% of the mean size) in rev-vdW-DF2, 4.46 (7.1%) in r²SCAN+rVV10, 5.67 (9.1%) in optB88-vdW and 4.88 (7.8%) in RPBE. So rev-vdW-DF2 missed our pass mark (the same).", "Against 15 barriers of small molecules on Ru, Rh, Ir and NiAl, derived from measurements (three are those of functionals that match molecular beams, one of them RPBE), the mean absolute error was 0.41 eV (46% of the mean size) in rev-vdW-DF2, 0.50 (55%) in r²SCAN+rVV10, 0.35 (39%) in optB88-vdW and 0.16 (18%) in RPBE. On average rev-vdW-DF2 put the 7 from the gas 0.56 eV (77%) too low, the 5 splittings on the surface 0.29 eV (31%) too low and the 3 recombinations 0.28 eV (22%) too high. In rev-vdW-DF2, 29 differences between them of over 0.2 eV (0.87 on average) were 58% off, and 86% had the right sign. So rev-vdW-DF2 missed our pass mark (0.2 eV and 25%, with differences under 50% off and 85% right in sign). RPBE met it. Trends between faces are barely tested. No measured case had a halogen, a precursor or a large ligand, or was on Mo or a silicide.", "Against 9 binding energies of H, O and small molecules on Ru, Rh and Ir, derived from measurements, the mean absolute error was 0.33 eV (29% of the mean size) in rev-vdW-DF2, 0.49 (43%) in r²SCAN+rVV10, 0.33 (29%) in optB88-vdW and 0.29 (25%) in RPBE. In rev-vdW-DF2, all of them were too strong. RPBE's error is mostly that of NH₃ and two alkanes, which it binds too weakly or not at all. In rev-vdW-DF2, 7 differences between them of over 0.2 eV (0.61 on average) were 25% off, and 100% had the right sign. So rev-vdW-DF2 missed our pass mark (0.2 eV and 25%, with differences under 50% off and 85% right in sign). Trends between faces are barely tested. No measured case had a halogen, a precursor or a large ligand, or was on Mo or a compound."], "this_network": {"fragments": 104, "steps": {"with a saddle": 141, "with no saddle on their lowest proposed path": 3, "with an estimated top": 3, "dropped, since a fragment of theirs falls apart by itself": 1}, "layers": 14}, "how_steps_are_given": "Each functional's list is the reaction energy and the barrier (electronic, in eV), and log10 of the rate constant per second at 200, 300 and 400 °C. All are for the bare face, and count from reactants that lie apart, so crowding changes them. A rate is the constant times each reactant's coverage, and a landing's is for one site at its dose's pressure. The bonds and the prefactor are rev-vdW-DF2's, and the prefactor goes with the electronic barrier at 300 °C. The lists of fastest steps rank only scissions, chosen transfers and desorption, and not additions or most other reverse steps, which may be faster.", "cycle": {"simulation": "rev-vdW-DF2's at 400 °C", "outcome": "no growth of TiSi2, with solid SiC favoured", "route": "A closed route for one unit of film, which doesn't run at any useful rate. It's pieced together from the commonest steps in any of that simulation's cycles, with a preference for taking up a co-reactant and for ordinary by-products.", "net": {"reaction": "Ti(CH3)2Cp2(g) + 4 SiH3Cl(g) → TiSi2(s) + 2 SiCl2(g) + 6 C2H4(g) + 2 H2(g)", "electronic energy, and free energy at 200, 300 and 400 °C with each gas at 1 bar, in eV": {"rev-vdW-DF2": [3.22, -0.24, -0.99, -1.74], "r²SCAN+rVV10": [4.25, 0.79, 0.04, -0.7], "optB88-vdW": [3.57, 0.11, -0.65, -1.39], "RPBE": [2.23, -1.23, -1.99, -2.73]}, "agreement": "The functionals disagree on the sign at 300 °C, where they differ by up to 2.03 eV, or 221% of its mean size.", "by_other_methods": {"about": "Enthalpy at 298 K, partly from measurement. The gases and the solid's free atoms are in each method, in Gaussians, with rev-vdW-DF2's vibrations. The atoms condense by their elements' measured enthalpies of sublimation (CRC Handbook, 2000), and a compound forms from its elements in rev-vdW-DF2. It has no spin–orbit coupling, whose lowering of a heavy atom would put deposition further downhill. No rate or simulation uses it. Against the tabulated enthalpies of 12 reductions of gaseous halides and oxides by H₂, the mean absolute error was 0.46 eV (20% of the mean size) in ωB97M-V, 0.55 (23%) in ωB97M(2) and 0.35 (15%) in CCSD(T). So ωB97M-V missed our pass mark (0.5 eV and 15%). On the 26 reactions by which the slabs' methods were checked, the mean absolute error was 0.72 eV (21% of the mean size) in ωB97M-V, 0.85 (25%) in ωB97M(2) and 0.32 (9.4%) in CCSD(T). On the 3 that burn ligands, the mean absolute error was 1.68 eV (2.7% of the mean size) in ωB97M-V, 1.68 (2.7%) in ωB97M(2) and 0.32 (2.1%) in CCSD(T) (on the 1 that gave a value). No scored case had Rh or Ir.", "enthalpy_at_25_°C_eV": {"CCSD(T)": 3.44, "ωB97M-V": 2.95, "ωB97M(2)": 3.59}}}, "doses": [{"dose": "Ti(CH3)2Cp2", "sum": "Ti(CH3)2Cp2(g) → Ti(cyclo[CCHCHCHCH])* + 29/10 C2H4(g) + 2/5 CHCC*", "steps": [{"step": "Ti(CH3)2Cp2(g) → Ti(CH3)2Cp2*", "rev-vdW-DF2": [-1.26, 0.0, 3.7, 3.7, 3.7], "r²SCAN+rVV10": [-1.41, 0.0, 3.7, 3.7, 3.7], "optB88-vdW": [-1.31, 0.0, 3.7, 3.7, 3.7], "RPBE": [0.0, 0.0, -2.2, -2.0, -1.8]}, {"step": "Ti(CH3)2Cp2* → Ti(CH3)Cp2* + CH3*", "note": "Its top isn't a converged saddle, but is held where a learned potential's was.", "rev-vdW-DF2": [-0.61, 0.3, 8.4, 9.0, 9.4], "r²SCAN+rVV10": [-0.84, 0.33, 8.1, 8.7, 9.2], "optB88-vdW": [-0.54, 0.3, 8.4, 9.0, 9.4], "RPBE": [-0.62, 0.7, 4.2, 5.5, 6.5], "log10_prefactor": 11.7}, {"step": "Ti(CH3)Cp2* → TiCp2* + CH3*", "note": "Its lowest proposed path had no saddle. Any further barrier is the height of a pose on that path over the lowest one.", "rev-vdW-DF2": [-1.31, 0.0, 13.0, 13.1, 13.1], "r²SCAN+rVV10": [-1.25, 0.0, 13.0, 13.1, 13.1], "optB88-vdW": [-1.26, 0.0, 13.0, 13.1, 13.1], "RPBE": [-0.68, 0.04, 11.6, 11.7, 11.8], "log10_prefactor": 13.1}, {"step": "TiCp2* → Ti(cyclo[CCHCHCHCH])(Cp)* + H*", "rev-vdW-DF2": [-1.11, 0.25, 11.6, 11.9, 12.0], "r²SCAN+rVV10": [-1.15, 0.25, 11.6, 11.8, 12.0], "optB88-vdW": [-1.01, 0.3, 11.1, 11.4, 11.7], "RPBE": [-0.92, 0.35, 10.6, 11.0, 11.3], "bonds_at_the_saddle": "C–H 1.48 Å", "log10_prefactor": 14.1}, {"step": "Ti(cyclo[CCHCHCHCH])(Cp)* → Ti(Cp)* + cyclo[CCHCHCHCH]*", "rev-vdW-DF2": [0.23, 1.17, 1.3, 3.3, 4.8], "r²SCAN+rVV10": [0.23, 1.14, 1.6, 3.6, 5.0], "optB88-vdW": [0.37, 1.07, 2.2, 4.2, 5.5], "RPBE": [0.43, 1.12, 1.7, 3.7, 5.2], "bonds_at_the_saddle": "Ti–C 2.66 Å", "log10_prefactor": 13.6}, {"step": "Ti(Cp)* → Ti(cyclo[CCHCHCHCH])* + H*", "rev-vdW-DF2": [0.31, 2.03, -7.3, -3.8, -1.4], "r²SCAN+rVV10": [0.26, 2.1, -8.0, -4.4, -1.9], "optB88-vdW": [0.38, 2.15, -8.5, -4.8, -2.2], "RPBE": [0.7, 2.28, -10.0, -6.1, -3.3], "bonds_at_the_saddle": "C–H 1.65 Å", "log10_prefactor": 14.0}, {"step": "cyclo[CCHCHCHCH]* → cyclo[CCCHCHCH]* + H*", "rev-vdW-DF2": [-0.4, 0.26, 11.3, 11.6, 11.8], "r²SCAN+rVV10": [-0.45, 0.28, 11.0, 11.4, 11.7], "optB88-vdW": [-0.4, 0.26, 11.3, 11.6, 11.9], "RPBE": [-0.39, 0.07, 13.0, 13.1, 13.1], "bonds_at_the_saddle": "C–H 1.54 Å", "log10_prefactor": 13.9}, {"step": "cyclo[CCCHCHCH]* → CCHCHCHC*", "rev-vdW-DF2": [0.38, 1.5, -1.7, 1.1, 3.0], "r²SCAN+rVV10": [0.32, 1.6, -2.7, 0.2, 2.3], "optB88-vdW": [0.31, 1.4, -0.6, 2.0, 3.8], "RPBE": [0.23, 1.25, 1.0, 3.3, 4.9], "bonds_at_the_saddle": "C–C 1.97 Å", "log10_prefactor": 14.3}, {"step": "CCHCHCHC* → CHCHCHC* + C*", "rev-vdW-DF2": [-0.29, 1.02, 2.1, 4.0, 5.4], "r²SCAN+rVV10": [-0.24, 1.11, 1.2, 3.2, 4.7], "optB88-vdW": [-0.28, 0.94, 3.0, 4.7, 6.0], "RPBE": [0.06, 1.01, 2.2, 4.1, 5.4], "bonds_at_the_saddle": "C–C 2.16 Å", "log10_prefactor": 13.0}, {"step": "CHCHCHC* → CCHCHC* + H*", "rev-vdW-DF2": [0.05, 0.71, 7.0, 8.0, 8.8], "r²SCAN+rVV10": [-0.16, 0.75, 6.5, 7.7, 8.5], "optB88-vdW": [0.01, 0.76, 6.4, 7.5, 8.4], "RPBE": [-0.06, 0.76, 6.4, 7.6, 8.4], "bonds_at_the_saddle": "C–H 1.63 Å", "log10_prefactor": 14.3}, {"step": "CCHCHC* → CHCHC* + C*", "rev-vdW-DF2": [-0.46, 1.37, -1.1, 1.4, 3.2], "r²SCAN+rVV10": [-0.46, 1.48, -2.2, 0.5, 2.4], "optB88-vdW": [-0.51, 1.33, -0.6, 1.8, 3.5], "RPBE": [-0.29, 1.39, -1.3, 1.2, 3.0], "bonds_at_the_saddle": "C–C 2.14 Å", "log10_prefactor": 13.5}, {"step": "CHCHC* → CHCC* + H*", "rev-vdW-DF2": [0.44, 1.53, -1.4, 1.2, 3.0], "r²SCAN+rVV10": [0.39, 1.6, -2.2, 0.5, 2.4], "optB88-vdW": [0.44, 1.59, -2.0, 0.7, 2.6], "RPBE": [0.52, 1.63, -2.5, 0.3, 2.2], "bonds_at_the_saddle": "C–H 1.34 Å", "log10_prefactor": 14.6}, {"step": "CHCC* → C2* + CH*", "times": "3/5", "rev-vdW-DF2": [0.15, 1.49, -2.3, 0.4, 2.2], "r²SCAN+rVV10": [0.05, 1.68, -4.3, -1.3, 0.8], "optB88-vdW": [0.21, 1.51, -2.5, 0.2, 2.1], "RPBE": [0.09, 1.6, -3.4, -0.6, 1.4], "bonds_at_the_saddle": "C–C 2.12 Å", "log10_prefactor": 13.5}, {"step": "CH3* → CH2* + H*", "times": "2", "rev-vdW-DF2": [0.42, 0.92, 4.4, 5.9, 6.9], "r²SCAN+rVV10": [0.42, 1.0, 3.5, 5.1, 6.3], "optB88-vdW": [0.41, 0.94, 4.1, 5.7, 6.7], "RPBE": [0.51, 1.01, 3.4, 5.1, 6.2], "bonds_at_the_saddle": "C–H 1.79 Å", "log10_prefactor": 13.9}, {"step": "C2* + H* → CHC*", "times": "16/5", "rev-vdW-DF2": [-0.37, 0.89, 4.1, 5.8, 6.9], "r²SCAN+rVV10": [-0.26, 1.03, 2.7, 4.5, 5.9], "optB88-vdW": [-0.4, 0.88, 4.2, 5.8, 6.9], "RPBE": [-0.35, 0.99, 3.0, 4.9, 6.1], "bonds_at_the_saddle": "C–H 1.50 Å", "log10_prefactor": 13.6}, {"step": "CHC* → CH* + C*", "times": "16/5", "rev-vdW-DF2": [-0.67, 0.79, 4.9, 6.3, 7.3], "r²SCAN+rVV10": [-0.9, 0.72, 5.7, 7.0, 7.9], "optB88-vdW": [-0.71, 0.8, 4.8, 6.2, 7.2], "RPBE": [-0.62, 0.78, 5.0, 6.4, 7.4], "bonds_at_the_saddle": "C–C 1.98 Å", "log10_prefactor": 13.3}, {"step": "CH* + H* → CH2*", "times": "19/5", "rev-vdW-DF2": [0.33, 1.09, 1.6, 3.6, 5.0], "r²SCAN+rVV10": [0.45, 1.29, -0.6, 1.8, 3.5], "optB88-vdW": [0.29, 1.11, 1.4, 3.4, 4.8], "RPBE": [0.23, 1.1, 1.4, 3.5, 4.9], "bonds_at_the_saddle": "C–H 1.64 Å", "log10_prefactor": 13.2}, {"step": "2 CH2* → C2H4*", "times": "29/10", "rev-vdW-DF2": [-0.01, 0.77, 4.3, 5.8, 6.8], "r²SCAN+rVV10": [0.0, 0.85, 3.4, 5.0, 6.2], "optB88-vdW": [0.05, 0.83, 3.7, 5.2, 6.3], "RPBE": [-0.1, 0.87, 3.2, 4.9, 6.0], "bonds_at_the_saddle": "C–C 2.15 Å", "log10_prefactor": 12.5}, {"step": "C2H4* → C2H4(g)", "times": "29/10", "rev-vdW-DF2": [1.18, 1.18, 4.8, 6.9, 8.3], "r²SCAN+rVV10": [1.41, 1.41, 2.4, 4.9, 6.6], "optB88-vdW": [1.13, 1.13, 5.4, 7.4, 8.7], "RPBE": [0.52, 0.52, 11.9, 12.7, 13.1], "log10_prefactor": 17.3}, {"step": "2 C* → C2*", "times": "13/5", "rev-vdW-DF2": [0.84, 1.72, -5.1, -1.9, 0.3], "r²SCAN+rVV10": [0.97, 1.95, -7.5, -3.9, -1.4], "optB88-vdW": [0.97, 1.79, -5.8, -2.5, -0.2], "RPBE": [0.67, 1.69, -4.8, -1.6, 0.5], "bonds_at_the_saddle": "C–C 1.94 Å", "log10_prefactor": 13.2}]}, {"dose": "SiH3Cl", "sum": "Ti(cyclo[CCHCHCHCH])* + 4 SiH3Cl(g) + 2/5 CHCC* → TiSi2(s) + 2 SiCl2(g) + 31/10 C2H4(g) + 2 H2(g)", "steps": [{"step": "Ti(cyclo[CCHCHCHCH])* → Ti* + cyclo[CCHCHCHCH]*", "rev-vdW-DF2": [1.42, 2.31, -10.9, -6.7, -3.7], "r²SCAN+rVV10": [1.44, 2.4, -11.9, -7.4, -4.3], "optB88-vdW": [1.49, 2.24, -10.2, -6.1, -3.2], "RPBE": [1.65, 2.0, -7.6, -4.0, -1.4], "bonds_at_the_saddle": "Ti–C 3.13 Å", "log10_prefactor": 13.6}, {"step": "cyclo[CCHCHCHCH]* → cyclo[CCCHCHCH]* + H*", "values": "as above"}, {"step": "cyclo[CCCHCHCH]* → CCHCHCHC*", "values": "as above"}, {"step": "CCHCHCHC* → CHCHCHC* + C*", "values": "as above"}, {"step": "CHCHCHC* → CCHCHC* + H*", "values": "as above"}, {"step": "CCHCHC* → CHCHC* + C*", "values": "as above"}, {"step": "SiH3Cl(g) → SiH3Cl*", "times": "4", "rev-vdW-DF2": [-0.41, 0.0, 5.0, 5.0, 4.9], "r²SCAN+rVV10": [-0.4, 0.0, 5.0, 5.0, 4.9], "optB88-vdW": [-0.39, 0.0, 5.0, 5.0, 4.9], "RPBE": [0.22, 0.22, -0.8, -0.2, 0.3]}, {"step": "CHCHC* → CHCC* + H*", "values": "as above"}, {"step": "CHCC* → C2* + CH*", "times": "7/5", "values": "as above"}, {"step": "SiH3Cl* → SiH2Cl* + H*", "times": "4", "rev-vdW-DF2": [-0.99, 0.14, 11.4, 11.5, 11.6], "r²SCAN+rVV10": [-1.17, 0.14, 11.3, 11.5, 11.6], "optB88-vdW": [-0.94, 0.19, 10.8, 11.1, 11.3], "RPBE": [-0.86, 0.23, 10.4, 10.7, 11.0], "bonds_at_the_saddle": "Si–H 1.75 Å", "log10_prefactor": 12.7}, {"step": "SiH2Cl* → SiHCl* + H*", "times": "4", "rev-vdW-DF2": [-0.15, 0.53, 8.1, 9.0, 9.6], "r²SCAN+rVV10": [-0.27, 0.63, 7.1, 8.2, 8.9], "optB88-vdW": [-0.11, 0.55, 7.9, 8.8, 9.5], "RPBE": [-0.19, 0.59, 7.5, 8.5, 9.2], "bonds_at_the_saddle": "Si–H 2.23 Å", "log10_prefactor": 13.7}, {"step": "SiHCl* → SiCl* + H*", "times": "4", "rev-vdW-DF2": [-0.48, 0.24, 11.1, 11.5, 11.7], "r²SCAN+rVV10": [-0.5, 0.36, 9.9, 10.5, 10.9], "optB88-vdW": [-0.36, 0.36, 9.8, 10.4, 10.8], "RPBE": [-0.42, 0.31, 10.4, 10.9, 11.2], "bonds_at_the_saddle": "Si–H 2.17 Å", "log10_prefactor": 13.6}, {"step": "SiCl* → Cl* + Si*", "times": "2", "rev-vdW-DF2": [-0.18, 0.71, 5.0, 6.3, 7.2], "r²SCAN+rVV10": [-0.22, 0.82, 3.9, 5.4, 6.4], "optB88-vdW": [-0.23, 0.74, 4.7, 6.0, 7.0], "RPBE": [0.05, 0.78, 4.3, 5.7, 6.7], "bonds_at_the_saddle": "Si–Cl 2.57 Å", "log10_prefactor": 12.6}, {"step": "SiCl* + Cl* → SiCl2*", "times": "2", "rev-vdW-DF2": [0.72, 1.12, 0.7, 2.8, 4.3], "r²SCAN+rVV10": [0.73, 1.32, -1.5, 1.0, 2.7], "optB88-vdW": [0.6, 1.06, 1.4, 3.3, 4.7], "RPBE": [0.56, 1.22, -0.4, 1.9, 3.5], "bonds_at_the_saddle": "Si–Cl 2.38 Å", "log10_prefactor": 12.6}, {"step": "SiCl2* → SiCl2(g)", "times": "2", "rev-vdW-DF2": [2.13, 2.13, -4.8, -1.1, 1.5], "r²SCAN+rVV10": [2.53, 2.53, -9.1, -4.6, -1.5], "optB88-vdW": [2.08, 2.08, -4.3, -0.7, 1.9], "RPBE": [1.49, 1.49, 2.0, 4.5, 6.3], "log10_prefactor": 17.6}, {"step": "CH* + C* → CHC*", "times": "7/5", "rev-vdW-DF2": [0.67, 1.46, -2.6, 0.1, 2.0], "r²SCAN+rVV10": [0.9, 1.62, -4.4, -1.4, 0.7], "optB88-vdW": [0.71, 1.52, -3.3, -0.5, 1.5], "RPBE": [0.62, 1.4, -2.0, 0.6, 2.4], "bonds_at_the_saddle": "C–C 1.98 Å", "log10_prefactor": 12.9}, {"step": "2 C* → C2*", "times": "3/10", "values": "as above"}, {"step": "C2* + H* → CHC*", "times": "17/10", "values": "as above"}, {"step": "CHC* + H* → C2H2*", "times": "31/10", "rev-vdW-DF2": [-0.1, 0.41, 8.8, 9.5, 10.0], "r²SCAN+rVV10": [-0.15, 0.45, 8.3, 9.1, 9.7], "optB88-vdW": [-0.12, 0.44, 8.4, 9.2, 9.7], "RPBE": [-0.25, 0.41, 8.7, 9.5, 10.0], "bonds_at_the_saddle": "C–H 1.56 Å", "log10_prefactor": 13.1}, {"step": "C2H2* + H* → CH2CH*", "times": "31/10", "rev-vdW-DF2": [-0.15, 0.59, 7.4, 8.4, 9.1], "r²SCAN+rVV10": [-0.08, 0.7, 6.2, 7.4, 8.3], "optB88-vdW": [-0.19, 0.65, 6.8, 7.9, 8.7], "RPBE": [-0.23, 0.67, 6.5, 7.7, 8.5], "bonds_at_the_saddle": "C–H 1.62 Å", "log10_prefactor": 13.6}, {"step": "CH2CH* + H* → C2H4*", "times": "31/10", "rev-vdW-DF2": [0.06, 0.88, 4.0, 5.6, 6.6], "r²SCAN+rVV10": [0.03, 0.93, 3.5, 5.1, 6.2], "optB88-vdW": [0.07, 0.98, 3.0, 4.7, 5.9], "RPBE": [-0.07, 0.98, 3.0, 4.7, 5.9], "bonds_at_the_saddle": "C–H 1.60 Å", "log10_prefactor": 13.3}, {"step": "C2H4* → C2H4(g)", "times": "31/10", "values": "as above"}, {"step": "2 H* → H2*", "times": "2", "note": "Its top is the highest of several saddles.", "rev-vdW-DF2": [0.77, 0.95, 3.6, 5.5, 6.8], "r²SCAN+rVV10": [0.99, 1.16, 1.5, 3.7, 5.3], "optB88-vdW": [0.72, 0.92, 4.0, 5.9, 7.1], "RPBE": [0.57, 0.84, 4.9, 6.5, 7.7], "bonds_at_the_saddle": "H–H 0.77 Å", "log10_prefactor": 13.9}, {"step": "H2* → H2(g)", "times": "2", "rev-vdW-DF2": [0.05, 0.05, 11.1, 11.0, 11.0], "r²SCAN+rVV10": [0.04, 0.04, 11.2, 11.1, 11.0], "optB88-vdW": [0.06, 0.06, 11.0, 10.9, 10.9], "RPBE": [-0.01, 0.0, 11.7, 11.5, 11.4], "log10_prefactor": 11.5}, {"step": "Ti* → Ti(s)", "reaction_energy_eV": {"rev-vdW-DF2": 0.47, "r²SCAN+rVV10": 0.6, "optB88-vdW": 0.43, "RPBE": 0.49}}, {"step": "1/2 Ti(s) + Si* → 1/2 TiSi2(s)", "times": "2", "reaction_energy_eV": {"rev-vdW-DF2": -0.81, "r²SCAN+rVV10": -0.82, "optB88-vdW": -0.71, "RPBE": -0.78}}]}]}, "competing_reactions": {"fastest_steps_of_each_reactant_and_ligand": {"Ti(CH3)2Cp2*": [{"step": "Ti(CH3)2Cp2* → Ti(CH3)Cp2* + CH3*", "values": "as above"}, {"step": "Ti(CH3)2Cp2* → Ti(CH3)2Cp2(g)", "rev-vdW-DF2": [1.26, 1.26, 5.5, 7.7, 9.2], "r²SCAN+rVV10": [1.41, 1.41, 3.9, 6.3, 8.0], "optB88-vdW": [1.31, 1.31, 5.0, 7.3, 8.8], "RPBE": [0.0, 0.0, 13.0, 13.1, 13.1], "log10_prefactor": 18.8}, {"step": "Ti(CH3)2Cp2* → Ti(CH2)(CH3)Cp2* + H*", "rev-vdW-DF2": [-0.45, 1.24, 1.4, 3.4, 4.8], "r²SCAN+rVV10": [-0.49, 1.32, 0.5, 2.6, 4.2], "optB88-vdW": [-0.46, 1.29, 0.8, 2.9, 4.4], "RPBE": [-0.16, 1.49, -1.3, 1.1, 2.9], "bonds_at_the_saddle": "C–H 1.62 Å", "log10_prefactor": 14.3}], "SiH3Cl*": [{"step": "SiH3Cl* → SiH3Cl(g)", "rev-vdW-DF2": [0.41, 0.41, 12.1, 12.7, 13.1], "r²SCAN+rVV10": [0.4, 0.4, 12.1, 12.7, 13.1], "optB88-vdW": [0.39, 0.39, 12.3, 12.8, 13.1], "RPBE": [-0.22, 0.0, 13.0, 13.1, 13.1], "log10_prefactor": 16.2}, {"step": "SiH3Cl* → SiH3* + Cl*", "note": "In DFT further bonds parted beyond its top.", "rev-vdW-DF2": [-1.29, 0.07, 11.9, 11.9, 11.9], "r²SCAN+rVV10": [-1.44, 0.1, 11.5, 11.6, 11.7], "optB88-vdW": [-1.24, 0.14, 11.1, 11.2, 11.3], "RPBE": [-1.02, 0.17, 10.7, 10.9, 11.1], "bonds_at_the_saddle": "Si–Cl 2.23 Å", "log10_prefactor": 12.5}, {"step": "SiH3Cl* → SiH2Cl* + H*", "values": "as above"}], "CH3*": [{"step": "CH3* → CH2* + H*", "values": "as above"}, {"step": "CH3* → CH3(g)", "rev-vdW-DF2": [2.7, 2.7, -11.0, -6.2, -2.9], "r²SCAN+rVV10": [2.68, 2.68, -10.7, -6.0, -2.7], "optB88-vdW": [2.64, 2.64, -10.3, -5.7, -2.4], "RPBE": [2.16, 2.16, -5.2, -1.4, 1.2], "log10_prefactor": 17.6}], "(Cp)*": [{"step": "(Cp)* → cyclo[CCHCHCHCH]* + H*", "rev-vdW-DF2": [-0.24, 0.86, 5.6, 7.0, 7.9], "r²SCAN+rVV10": [-0.32, 0.94, 4.7, 6.2, 7.3], "optB88-vdW": [-0.09, 0.89, 5.3, 6.7, 7.7], "RPBE": [0.19, 0.8, 6.3, 7.5, 8.4], "bonds_at_the_saddle": "C–H 1.65 Å", "log10_prefactor": 14.5}, {"step": "(Cp)* → CHCHCHCHCH*", "rev-vdW-DF2": [-0.21, 0.87, 4.2, 5.6, 6.6], "r²SCAN+rVV10": [-0.2, 0.88, 4.1, 5.5, 6.5], "optB88-vdW": [-0.12, 0.97, 3.1, 4.7, 5.9], "RPBE": [0.16, 1.16, 1.1, 3.1, 4.4], "bonds_at_the_saddle": "C–C 2.21 Å", "log10_prefactor": 13.3}]}, "the_precursor_alone": {"about": "One dose and purge of the precursor on the clean face at 400 °C, in rev-vdW-DF2's simulation.", "gases_given_off_less_taken_up_per_nm2": {"H2(g)": 3.4, "Ti(CH3)2Cp2(g)": -0.66}, "left_on_each_nm2": {"Si*": 3.8, "C*": 2.3, "CHCC*": 0.72, "Ti(Cp)*": 0.49, "Ti(cyclo[CCHCHCHCH])*": 0.18, "C2*": 0.088}, "one_of_its_routes": "Ti(CH3)2Cp2(g) → Ti(Cp)* + CHCC* + 5 H2(g) + 4 C*", "steps": [{"step": "Ti(CH3)2Cp2(g) → Ti(CH3)2Cp2*", "values": "as above"}, {"step": "Ti(CH3)2Cp2* → Ti(CH3)Cp2* + CH3*", "values": "as above"}, {"step": "Ti(CH3)Cp2* → TiCp2* + CH3*", "values": "as above"}, {"step": "TiCp2* → Ti(cyclo[CCHCHCHCH])(Cp)* + H*", "values": "as above"}, {"step": "Ti(cyclo[CCHCHCHCH])(Cp)* → Ti(Cp)* + cyclo[CCHCHCHCH]*", "values": "as above"}, {"step": "cyclo[CCHCHCHCH]* → cyclo[CCCHCHCH]* + H*", "values": "as above"}, {"step": "cyclo[CCCHCHCH]* → CCHCHCHC*", "values": "as above"}, {"step": "CCHCHCHC* → CHCHCHC* + C*", "values": "as above"}, {"step": "CHCHCHC* → CCHCHC* + H*", "values": "as above"}, {"step": "CCHCHC* → CHCHC* + C*", "values": "as above"}, {"step": "CHCHC* → CHCC* + H*", "values": "as above"}, {"step": "CH3* → CH2* + H*", "times": "2", "values": "as above"}, {"step": "CH2* → CH* + H*", "times": "2", "rev-vdW-DF2": [-0.33, 0.75, 6.2, 7.3, 8.2], "r²SCAN+rVV10": [-0.45, 0.84, 5.2, 6.6, 7.5], "optB88-vdW": [-0.29, 0.82, 5.4, 6.8, 7.7], "RPBE": [-0.23, 0.87, 4.9, 6.3, 7.3], "bonds_at_the_saddle": "C–H 1.64 Å", "log10_prefactor": 14.0}, {"step": "CH* → C* + H*", "times": "2", "rev-vdW-DF2": [0.19, 1.5, -1.5, 1.1, 2.9], "r²SCAN+rVV10": [0.19, 1.67, -3.3, -0.5, 1.6], "optB88-vdW": [0.15, 1.51, -1.6, 1.0, 2.8], "RPBE": [0.3, 1.57, -2.3, 0.4, 2.3], "bonds_at_the_saddle": "C–H 1.61 Å", "log10_prefactor": 14.2}, {"step": "2 H* → H2*", "times": "5", "values": "as above"}, {"step": "H2* → H2(g)", "times": "5", "values": "as above"}]}, "by_thermodynamics": {"about": "Each reactant's most favourable overall reaction by itself or with the film, whatever its rate, among the calculated solids and this network's gases, by rev-vdW-DF2's free energy at 300 °C.", "Ti(CH3)2Cp2": {"reaction": "11/3 TiSi2(s) + Ti(CH3)2Cp2(g) → 22/3 SiC(s) + 14/3 TiC(s) + 8 H2(g)", "electronic energy, and free energy at 200, 300 and 400 °C with each gas at 1 bar, in eV": {"rev-vdW-DF2": [-6.19, -11.1, -11.76, -12.43], "r²SCAN+rVV10": [-6.89, -11.8, -12.46, -13.13], "optB88-vdW": [-7.34, -12.25, -12.91, -13.58], "RPBE": [-2.27, -7.18, -7.84, -8.51]}, "agreement": "The functionals agree on the sign at 300 °C, where they differ by up to 5.07 eV, or 45% of its mean size."}, "SiH3Cl": {"reaction": "1/4 TiSi2(s) + SiH3Cl(g) → 3/2 Si(s) + 1/4 TiCl4(g) + 3/2 H2(g)", "electronic energy, and free energy at 200, 300 and 400 °C with each gas at 1 bar, in eV": {"rev-vdW-DF2": [-0.28, -0.62, -0.68, -0.75], "r²SCAN+rVV10": [-0.23, -0.58, -0.64, -0.7], "optB88-vdW": [-0.35, -0.69, -0.76, -0.82], "RPBE": [-0.1, -0.44, -0.5, -0.57]}, "agreement": "The functionals agree on the sign at 300 °C, where they differ by up to 0.26 eV, or 40% of its mean size."}}, "decomposition_in_the_gas": {"method": "Single points in Gaussian bases in our DFT code, on PBE0-D3(BJ) structures, for the single steps that a search with the learned potential OrbMol-v2 found likeliest. Saddles have transition-state theory's rates, and bonds that break without one a ceiling, from rejoining at every collision. The rates are for 10 Pa of the vapour in 100 Pa of N2, and are forward ones alone, so less is lost where the products rejoin. Surfaces, chains and routes of several steps aren't counted, and can be far faster. Against 5 measured rates of silanes' and aluminium alkyls' eliminations at high pressure, the rates were off by a mean factor of 18.1 in ωB97M-V, 19.8 in PBE0-D3(BJ) and 86.0 in r²SCAN-D4. As free-energy barriers, in ωB97M-V, 8 differences between them of over 0.2 eV (0.68 on average) were 29% off, and 100% had the right sign. So ωB97M-V missed our pass mark (tenfold, with differences under 50% off and 85% right in sign). No transition metal's rate was checked, nor the slowing at low pressure. These rates aren't in the simulation.", "Ti(CH3)2Cp2": {"fastest_at_400_°C": "Ti(CH3)2Cp2 → Ti(CH3)Cp2 + CH3", "log10 of a ceiling on the calculated channels' forward rate per second at 200, 300 and 400 °C": {"ωB97M-V": [1.0, 4.1, 6.0], "PBE0-D3(BJ)": [1.0, 4.1, 6.0], "r²SCAN-D4": [0.5, 3.6, 5.8], "ωB97M(2)": [-0.6, 2.1, 4.5], "CCSD(T)": [-0.4, 2.2, 4.4]}}, "SiH3Cl": {"fastest_at_400_°C": "SiH3Cl → SiHCl + H2", "log10 of the calculated channels' forward rate per second at 200, 300 and 400 °C": {"ωB97M-V": [-16.1, -11.2, -7.7], "PBE0-D3(BJ)": [-14.9, -10.2, -6.9], "r²SCAN-D4": [-14.4, -9.8, -6.6], "ωB97M(2)": [-17.2, -12.1, -8.5], "CCSD(T)": [-16.5, -11.5, -8.0]}}}}, "simulated_growth": {"about": "Simulated every 25 °C. Growth is the metal's atoms a nm² in the last cycle, and counts from 0.15. It's unlimited, as in chemical vapour deposition, if it's over 30 or if a dose of the precursor by itself still deposits over a quarter as much after 200 to 1,900 s of it, on the shared steps, which lack any traps or routes that this cycle's add. That deposit may then still be changing, by tenfold or more. What one reactant deposits otherwise is named at about that share, and etching is a net loss of the metal. Such rates assume an endless supply of gas. Self-limited growth needn't be saturated, since the cycle may clear the residues that stop a reactant by itself. A window is where growth is self-limited, the metal's share of the deposit is within 9 at.% of the film's, the precursor doesn't go on depositing with its residues, and no foreign solid is named. One is named only if it's favoured at the end of every dose (in unlimited growth, of the precursor's), among the elements and the incomplete set of compounds, nearly all binary, that were calculated. The face also has to hold over one atom a nm² of each of its foreign elements, even if only in whole ligands, so a solid may be favoured within a window too. Of several, the one that gains most for each of its atoms is named, though another may be more stable. All four functionals put every checked deposition from a halide, a carbonyl or RuO4 too far uphill, by about half of its enthalpy's mean size, so a lack of growth, or etching, may be false even where they agree.", "doubt": "The precursor's carbon has no sink in the model's main runs, so any that stays shuts the face, and limits the growth by assumption. A lack of deposition by the precursor alone, or a window's upper end, is therefore no sign that it's stable. In the other limit, if its carbon can also become graphite with no barrier, which may be too easy, the precursor alone first goes on depositing at 500 °C in rev-vdW-DF2. Only bare C atoms and chains become graphite, so any other fragments can jam the face, and delay that by over 100 K. Near or below the simulated amounts of SiCl*, DFT's layers rebuild the face or react, so their saturation is unsure, and a real face may go on reacting.", "rev-vdW-DF2": {"outcomes": {"50 to 650 °C": "no growth of TiSi2, with solid SiC favoured"}, "°C": [100, 150, 200, 250, 300, 350, 400], "Ti in a cycle": [0, 0, 0, 0, 0, 0, 0], "Si in a cycle": [0, 0, 0, 0, 0, 0, 0], "Ti from the precursor alone, with no sink for its carbon": [0, 0, 0, 0, 0, 0, 0], "Ti from the precursor alone, if its residues can form solids, and its carbon graphite, with no barrier": [0, 0, 0, 0, 0, 0, 0], "C left in broken ligands by its first dose": [8.0, 7.7, 7.4, 7.1, 6.7, 5.4, 5.5], "at_400_°C_where_the_cycles_give_no_growth": {"left_on_each_nm2": {"Si*": 15, "C*": 2.0, "CHCC*": 1.3, "Ti(cyclo[CCHCHCHCH])*": 0.48}, "most_limiting_step": "None was confirmed. Making Ti(cyclo[CCHCHCHCH])* → Ti* + cyclo[CCHCHCHCH]* ten times faster both ways raises the growth a few cycles later from 0.0021 to 0.016, the most of 1 tried that pile up no residue, but that gain fades. Over the last 20 of 200 more cycles the mean growth is 0.00055 with that haste, and 0.0013 without. No other step was followed so long."}}, "r²SCAN+rVV10": {"outcomes": {"50 to 650 °C": "no growth of TiSi2, with solid SiC favoured"}, "°C": [100, 150, 200, 250, 300, 350, 400], "Ti in a cycle": [0, 0, 0, 0, 0, 0, 0], "Si in a cycle": [0, 0, 0, 0, 0, 0, 0], "Ti from the precursor alone, with no sink for its carbon": [0, 0, 0, 0, 0, 0, 0], "Ti from the precursor alone, if its residues can form solids, and its carbon graphite, with no barrier": [0, 0, 0, 0, 0, 0, 0], "C left in broken ligands by its first dose": [8.5, 8.1, 7.7, 7.4, 6.9, 5.8, 5.3], "at_400_°C_where_the_cycles_give_no_growth": {"left_on_each_nm2": {"Si*": 15, "C*": 1.9, "CHCC*": 1.2, "Ti(cyclo[CCHCHCHCH])*": 0.71}, "most_limiting_step": "The face is still slowly filling with C, of which the doses remove less than they bring."}}, "optB88-vdW": {"outcomes": {"50 to 650 °C": "no growth of TiSi2, with solid SiC favoured"}, "°C": [100, 150, 200, 250, 300, 350, 400], "Ti in a cycle": [0, 0, 0, 0, 0, 0, 0], "Si in a cycle": [0, 0, 0, 0, 0, 0, 0.006], "Ti from the precursor alone, with no sink for its carbon": [0, 0, 0, 0, 0, 0, 0], "Ti from the precursor alone, if its residues can form solids, and its carbon graphite, with no barrier": [0, 0, 0, 0, 0, 0, 0.0095], "C left in broken ligands by its first dose": [8.3, 8.1, 7.8, 7.2, 6.2, 4.9, 4.7], "at_400_°C_where_the_cycles_give_no_growth": {"left_on_each_nm2": {"Si*": 15, "C*": 2.2, "CHCC*": 1.6, "C2*": 0.21}, "most_limiting_step": "None was confirmed. Making Ti(cyclo[CCHCHCHCH])* → Ti* + cyclo[CCHCHCHCH]* ten times faster both ways raises the growth a few cycles later from 0.0027 to 0.01, the most of 1 tried that pile up no residue, but that gain fades. Over the last 20 of 200 more cycles the mean growth is 0.00049 with that haste, and 0.00068 without. No other step was followed so long."}}, "RPBE": {"outcomes": {"50 to 650 °C": "no growth of TiSi2"}, "°C": [100, 150, 200, 250, 300, 350, 400], "Ti in a cycle": [0, 0, 0, 0, 0, 0, 0], "Si in a cycle": [0, 0, 0, 0, 0, 0, 0.013], "Ti from the precursor alone, with no sink for its carbon": [0, 0, 0, 0, 0, 0, 0], "Ti from the precursor alone, if its residues can form solids, and its carbon graphite, with no barrier": [0, 0, 0, 0, 0, 0, 0], "still_changing_in_the_last_cycle": "450 and 625 °C", "C left in broken ligands by its first dose": [0, 0, 0, 0, 0, 0, 0], "at_400_°C_where_the_cycles_give_no_growth": {"left_on_each_nm2": {"Si*": 3.8}}}, "rev-vdW-DF2, if every adsorbate crowds every other": {"50 to 75 °C": "no growth of TiSi2, with solid SiC favoured", "100 to 150 °C": "no growth of TiSi2, with solid C favoured", "175 °C": "no growth of TiSi2, with solid SiC favoured", "200 °C": "no growth of TiSi2, with solid C favoured", "225 to 400 °C": "no growth of TiSi2, with solid SiC favoured", "425 to 650 °C": "no growth of TiSi2"}, "rev-vdW-DF2, if a metal atom can join or leave the film with one halogen, as at a kink": {"50 to 650 °C": "no growth of TiSi2, with solid SiC favoured"}}, "one_simulated_cycle": {"about": "Cycle 100 of rev-vdW-DF2's simulation at 400 °C, on each nm². Only the largest amounts are given.", "doses": [{"dose": "Ti(CH3)2Cp2", "gases_given_off_less_taken_up": {"H2(g)": 0.0064}, "left_after_its_purge": {"Si*": 15, "C*": 2.0, "CHCC*": 1.3, "Ti(cyclo[CCHCHCHCH])*": 0.49, "C2*": 0.25}, "change_in_solids": {}}, {"dose": "SiH3Cl", "gases_given_off_less_taken_up": {"H2(g)": 0.015, "SiH3Cl(g)": -0.011, "SiCl2(g)": 0.0054}, "left_after_its_purge": {"Si*": 15, "C*": 2.0, "CHCC*": 1.3, "Ti(cyclo[CCHCHCHCH])*": 0.48, "C2*": 0.24}, "change_in_solids": {}}], "atoms_still_piling_up_in_each_cycle": {"C": 0.0083}}, "simulated_window_up_to_400_°C": {"rev-vdW-DF2": "none", "r²SCAN+rVV10": "none", "optB88-vdW": "none", "RPBE": "none", "agreement": "No functional has one.", "rev-vdW-DF2, if every adsorbate crowds every other": "none", "rev-vdW-DF2, if a metal atom can join or leave the film with one halogen, as at a kink": "none"}}